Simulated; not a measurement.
{"formula": "SrY4Si3O13", "space_group": "P6_3", "property": "piezoelectric response", "method": {"name": "r²SCAN, from the Berry phases and stresses of strained cells, the Born charges and the vibrations at Γ, at 0 K", "program": "dft", "known_error": "In our tests of r²SCAN on three crystals like wurtzite, d₃₃ was 2 to 20% from the measured one, and a soft crystal's coefficients, or those whose electrons' and atoms' parts largely cancel, can be much further off."}, "notes": ["The remaining notes are on the crystal's structure and ground state.", "The gap in r²SCAN is typically 20 to 30% too narrow, by our tests."], "caution": "Some of these results are doubtful; see the notes after them.", "structure": {"cell": {"a": 9.363, "c": 6.901}, "sites": [["Sr", "2b", "1/3", "2/3", -0.0001], ["Y", "2b", "1/3", "2/3", 0.5007], ["Y", "6c", 0.0052, 0.2368, 0.752], ["Si", "6c", 0.0254, 0.3932, 0.2482], ["O", "2a", 0, 0, 0.2385], ["O", "6c", 0.0796, 0.3227, 0.4335], ["O", "6c", 0.0994, 0.3447, 0.0618], ["O", "6c", 0.1171, 0.5929, 0.2739], ["O", "6c", 0.1726, 0.6944, 0.7284]], "relaxed_in": "r²SCAN", "starting_structure": "a guess, made by putting other elements into another crystal's structure, and relaxing or resizing it with learned potentials"}, "values": {"largest_longitudinal_e_C_per_m2": null, "largest_longitudinal_d_pC_per_N": null, "largest_shear_d_pC_per_N": null, "size_of_hydrostatic_d_pC_per_N": null, "largest_longitudinal_g_mV_m_per_N": null, "largest_thickness_coupling_k2_percent": null, "largest_shear_thickness_coupling_k2_percent": null, "largest_clamped_film_e31f_C_per_m2": null, "largest_harvesting_figure_GPa": null, "e_C_per_m2": null, "d_pC_per_N": null}, "ground_state": {"method": "r²SCAN", "program": "dft", "energy_above_hull_meV_per_atom": 0, "magnetic_order": "none"}, "notes_on_the_results": {"notes": ["No reliable coefficients were found. The lowest vibration at Γ has a frequency of 12i cm⁻¹, which is within its error of zero, so the calculation can't tell whether the crystal would distort. That vibration's kinetic energy is 47% Y and 43% O."]}, "run_times": {"this_property": ["r²SCAN DFPT Γ-point phonons, permittivity and Born charges with their ground state (42 atoms, 36 k-points, further k-points of its own for the field's response): 2.4 min on 16 vCPUs (AMD EPYC)."]}}